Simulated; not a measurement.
{"formula": "La2Pd4GaAl", "space_group": "P-3m1", "property": "orbital make-up of the electronic states", "method": {"name": "r²SCAN, with Löwdin's projections of the states", "program": "our DFT code", "known_error": "In our tests on 61 crystals, our DFT code and VASP agreed within 0.05 eV on a centre and 1 point on a share nine times in ten, but another choice of orbitals often changes a share by 10 to 60% of itself, and typically moves a centre by 0.1 eV, or by 0.3 for an early metal's d and 0.7 for a metal's p."}, "notes": ["Our DFT code projects the states on free atoms' orbitals, made orthogonal by Löwdin's method, and our own script averages over energy, so counts and shares are approximate.", "A shell's centre is the mean energy of the middle 80% of its filled states, over all its element's atoms, and its marks are the means around their 10% and 90% points. Its count includes its share of the bonds, so a formally empty shell has one too.", "Energies are from the Fermi level, and states are counted down to −12 eV, or −17 for La 5d, Ga 4s, Ga 4p and Al 3p. A shell may have gaps between its marks, so its centre is a mean and needn't be a level. Weight in a distant band can pull a mark far out, and the centre too.", "Densities of states are of both spins, and are converged to about 5%, except beside narrow peaks and in dips. Those at the Fermi level are averaged over about 0.1 eV, so beside a steep edge they take in its tail.", "The rest of the states lies in shells that aren't named, such as most elements' outer s, or in no orbital, as between the atoms. Most metals' empty p shells aren't projected on, so their neighbours' counts and shares take in part of that weight.", "The d shell of La is wide enough to take in part of the neighbours' states, so its weight in the filled states and at the Fermi level can be too high.", "The f shell of La is empty in the free atom, so its count is mixed in from other states, and its weight in the filled states and at the Fermi level depends much on the projection."], "structure": {"cell": {"a": 4.423, "c": 9.778}, "sites": [["La", "2d", "1/3", "2/3", 0.2482], ["Pd", "2d", "1/3", "2/3", 0.5644], ["Pd", "2d", "1/3", "2/3", 0.9343], ["Ga", "1a", 0, 0, 0], ["Al", "1b", 0, 0, 0.5]], "relaxed_in": "r²SCAN", "starting_structure": "a calculated one from the Open Quantum Materials Database"}, "values": {"filled_shells": {"La 5d": {"electrons_per_atom": 2.0, "centre_eV": -2.54, "lower_mark_eV": -5.7, "upper_mark_eV": -0.4}, "La 4f": {"electrons_per_atom": 0.2, "centre_eV": -2.37, "lower_mark_eV": -4.5, "upper_mark_eV": -0.3}, "Pd 4d": {"electrons_per_atom": 9.3, "centre_eV": -3.47, "lower_mark_eV": -4.7, "upper_mark_eV": -2.3}, "Ga 4s": {"electrons_per_atom": 1.2, "centre_eV": -6.84, "lower_mark_eV": -8.0, "upper_mark_eV": -2.0}, "Ga 4p": {"electrons_per_atom": 2.1, "centre_eV": -2.84, "lower_mark_eV": -5.0, "upper_mark_eV": -0.4}, "Al 3p": {"electrons_per_atom": 2.0, "centre_eV": -2.82, "lower_mark_eV": -5.0, "upper_mark_eV": -0.4}}, "states_at_the_fermi_level_per_eV_per_atom": 0.5, "mean_states_per_eV_per_atom_in_ranges_from_the_fermi_level": {"−1.5 to 0 eV": 0.43, "−0.3 to 0 eV": 0.41, "0 to 0.3 eV": 0.61, "0 to 1.5 eV": 0.63}, "shares_at_the_fermi_level_percent": {"La 5d": 30, "Al 3p": 16, "Pd 4d": 16, "Ga 4p": 16, "La 4f": 4, "Ga 4s": 1, "the rest": 17}, "states_at_the_fermi_level_per_eV_per_atom_of_its_element": {"La 5d": 0.6, "La 4f": 0.087, "Pd 4d": 0.16, "Ga 4s": 0.045, "Ga 4p": 0.62, "Al 3p": 0.65}}, "ground_state": {"method": "r²SCAN", "program": "our DFT code", "energy_above_hull_meV_per_atom": 16, "magnetic_order": "none"}, "notes_on_the_results": {"notes": ["Within 1.5 eV of the Fermi level the density of states, per eV and atom and averaged over about 0.1 eV, is highest (0.98) at +0.65 eV. It stays above half of that from −0.03 to +1.08 eV. Within 1.5 eV of the Fermi level it is lowest (0.24) at the upper end of that range."]}, "run_times": {"this_property": ["Our DFT code, r²SCAN single point with density of states (8 atoms, 324 k-points, 2,023-point k-mesh for the density of states): 16 s on 16 vCPUs (AMD EPYC)."]}}